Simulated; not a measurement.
{"material": "amorphous SiO₂/largely crystalline HfO₂ with an oxide layer of 75% Zr and 25% La", "family": "dipole layers between amorphous silica and largely crystalline hafnia", "design": {"dopant": "La", "codopant": "Zr", "share": 75}, "added_cations_1e14_per_cm2": {"La": 1.81, "Zr": 5.44}, "method": "Learned potentials made this structure. NEP89 quenched the two films, and PET-MAD relaxed them, and then, with every mass set to 25 u, melted the middle of the stack at 5000 K, held it at 3200 K for 4.5 ps, cooled it to 1400 K in 9 ps and then to 100 K, and relaxed it. r²SCAN at 500 eV (PAW, Γ point, dipole correction) then relaxed it for up to 12 steps, towards 0.12 eV/Å. Atoms tagged 0 stayed where the potentials put them, and those tagged 2 moved as one body. The undoped stacks' and crystalline oxides' values were calculated beforehand in the DFT code, with the same PAW files. A threshold shift is the vacuum step of a blank, which is the same stack with a layer of HfO₂, less this stack's.", "check_against_measurements": "This method missed its check: for six elements, differences between mean shifts were 0.32 V off, where 0.25 was allowed and predicting no change gives 0.44. That supports a large change's direction, and not its size. The other quantities are unchecked. No measured shift was compared for Zr.", "limits": "There is no silicon channel, gate metal or fixed charge, and the layer was put at the interface by hand. The potentials have no explicit long-range electrostatics. PET-MAD's energies favour large dipoles more than r²SCAN's do, so it probably exaggerates differences between layers. The slab's free faces can set its gap. The melt's height is fixed by an assumed volume for each oxide, which the added thickness mostly repeats.", "note": "This is one small glass. Its step scatters from glass to glass by 0.6 to 1.2 V, depending on the layer, so only the mean of many is a prediction. A state's shares are as the DFT code divides it among the atoms, and another division would give other shares.", "zero_of_the_shifts": "The blank only adds HfO₂ to HfO₂, which should shift nothing, yet its vacuum step lies 0.26 ± 0.05 V from that of the stack with no layer, for an unknown cause. So the zero of these shifts is unsure by about that much, and those from the blank were mostly more negative than the measured ones. This layer's mean shift is negative from the blank and positive from the stack with no layer, so the calculation doesn't show which way it moves a threshold.", "threshold_shift_of_all_cells_V": {"mean": -0.254, "standard_error": 0.067, "cells": 128, "mean_from_the_stack_with_no_layer": 0.01}, "r2SCAN": {"vacuum_step_hafnia_less_silica_eV": -0.739, "slab_gap_eV": 4.04, "highest_filled_state_shares": {"O": 0.95, "Si": 0.02, "Hf": 0.01, "Zr": 0.01, "La": 0.0}, "lowest_empty_state_shares": {"O": 0.4, "Si": 0.0, "Hf": 0.59, "Zr": 0.01, "La": 0.0}, "threshold_shift_V": -1.184, "largest_force_left_eV_per_angstrom": 0.051, "dopants": {"La": {"effective_coordination_number": 4.46, "oxygen_bond_angstrom": 2.345, "share_of_its_oxygens_on_Si": 0.6, "share_of_its_oxygens_on_Hf": 0.4}, "Zr": {"effective_coordination_number": 5.88, "oxygen_bond_angstrom": 2.126, "share_of_its_oxygens_on_Si": 0.29, "share_of_its_oxygens_on_Hf": 0.71}}, "Si_O_Si_bridges": 41, "oxygens_on_one_Si": 13, "O_O_bonds": 0}, "structure_from_the_learned_potentials": {"cell_angstrom": [10.5, 10.5, 29.0], "elements": "O O O O O Si O Si O O O O Si O Si O Si O Si O O O O Si O Si Si Si O Si O O O Si O Si Si O Si Si O O Si O O Si O Si O O O O O O O Si Si O O O O Si O O O O O O Si O O Si O O O O Hf O Hf Hf Hf Hf O O O O O O O Hf O O O O O O Hf O Hf Hf O O O O O O Hf O O O O Hf O Hf O O O Hf O Hf O O O O Hf O O O O O Hf Hf Hf O O Hf Hf O O Hf O Hf Hf Hf Zr Zr La O O O Zr O O La O O O O O O Zr O O O O Zr Zr", "tags": "11101000101010011001111111101001000111111101001000110011101000000100001011211122222121222121112122121111212211212121222222112212221211111211211211111111111111111111111", "positions_angstrom": [[4.15, 4.525, 9.617], [2.237, 1.42, 16.213], [2.546, 6.546, 12.257], [7.817, 4.798, 7.85], [9.884, 5.279, 12.644], [1.522, 1.25, 6.099], [5.402, 3.393, 7.593], [4.64, 0.647, 6.23], [6.406, 10.119, 13.181], [2.52, 8.545, 5.279], [0.28, 7.329, 11.128], [1.077, 5.396, 6.58], [5.515, 1.856, 8.846], [9.558, 6.74, 7.811], [8.636, 4.002, 6.694], [9.259, 0.954, 8.771], [2.133, 9.566, 13.664], [3.071, 0.876, 5.985], [10.462, 2.067, 8.452], [4.523, 10.396, 11.346], [8.765, 9.951, 15.406], [7.379, 6.722, 9.405], [1.98, 1.166, 11.031], [9.613, 6.259, 11.427], [9.408, 1.261, 11.222], [3.424, 1.293, 15.063], [3.379, 0.616, 10.436], [1.106, 8.886, 5.996], [8.267, 7.089, 11.765], [4.436, 5.568, 5.598], [0.708, 10.421, 5.536], [0.451, 2.756, 9.816], [4.964, 9.688, 5.596], [10.241, 6.297, 6.392], [1.336, 2.779, 5.493], [6.043, 9.799, 11.653], [1.847, 7.667, 11.338], [7.012, 2.014, 9.38], [0.49, 1.929, 11.245], [8.258, 1.004, 10.068], [2.497, 7.792, 9.829], [9.449, 5.323, 10.07], [2.011, 4.146, 6.126], [7.232, 10.405, 10.65], [1.316, 8.785, 7.623], [4.153, 4.334, 8.078], [4.098, 2.726, 14.88], [5.995, 3.208, 6.068], [0.04, 7.7, 5.614], [4.352, 5.691, 7.218], [1.246, 4.71, 14.346], [7.992, 1.883, 14.526], [7.597, 3.036, 5.963], [9.241, 5.176, 5.724], [2.99, 10.22, 9.159], [10.254, 5.288, 14.221], [6.854, 6.895, 10.965], [9.753, 3.099, 7.434], [5.998, 5.668, 11.525], [5.626, 4.54, 5.204], [3.855, 8.33, 7.518], [4.02, 8.399, 5.888], [4.667, 7.1, 5.152], [5.421, 1.825, 5.464], [1.115, 1.322, 7.644], [4.31, 1.918, 9.9], [2.792, 3.655, 7.479], [5.012, 0.698, 7.814], [2.661, 8.774, 8.54], [3.067, 4.83, 5.084], [1.914, 9.116, 12.112], [8.626, 5.834, 8.779], [9.611, 2.371, 16.686], [5.798, 2.882, 19.953], [2.33, 2.003, 23.915], [4.752, 6.862, 15.991], [3.88, 9.465, 19.758], [4.194, 2.852, 17.912], [7.58, 8.401, 23.488], [2.328, 5.814, 22.393], [0.579, 8.402, 23.491], [0.58, 3.15, 23.49], [7.58, 6.928, 22.1], [9.334, 0.357, 20.256], [0.579, 9.652, 21.906], [2.368, 0.34, 20.169], [0.58, 1.679, 22.1], [5.831, 7.256, 23.914], [0.58, 4.402, 21.908], [2.64, 6.67, 18.188], [9.327, 9.695, 23.861], [0.111, 6.867, 14.696], [4.065, 0.264, 18.185], [0.731, 9.626, 14.504], [9.328, 2.003, 23.914], [4.343, 5.449, 18.21], [4.08, 8.4, 23.491], [7.578, 1.678, 22.1], [4.154, 8.758, 16.231], [5.829, 5.814, 22.392], [5.846, 5.409, 20.331], [2.119, 8.308, 19.596], [4.274, 8.137, 18.285], [7.19, 7.953, 18.747], [2.329, 7.254, 23.916], [9.401, 8.33, 20.131], [5.828, 0.565, 22.39], [9.329, 7.254, 23.916], [5.777, 10.468, 20.149], [2.468, 5.559, 20.213], [4.077, 4.4, 21.909], [0.516, 9.557, 19.669], [7.579, 9.651, 21.904], [10.025, 8.496, 15.844], [4.077, 9.65, 21.907], [9.271, 5.596, 20.298], [2.327, 9.696, 23.864], [2.329, 0.565, 22.391], [0.58, 6.928, 22.101], [9.329, 0.566, 22.389], [5.829, 2.005, 23.915], [5.829, 4.446, 23.866], [6.231, 8.905, 16.229], [2.085, 3.16, 19.371], [7.579, 3.15, 23.491], [4.08, 1.678, 22.101], [9.558, 3.171, 19.713], [4.079, 6.927, 22.104], [7.577, 4.401, 21.907], [2.326, 4.445, 23.867], [5.856, 1.551, 18.383], [9.33, 5.815, 22.391], [7.67, 9.516, 19.826], [7.735, 5.543, 18.241], [7.522, 2.923, 18.183], [2.459, 1.55, 18.231], [4.198, 4.208, 19.73], [9.329, 4.444, 23.864], [8.535, 7.244, 16.504], [9.244, 1.642, 18.494], [5.83, 9.696, 23.863], [0.616, 4.504, 19.825], [7.508, 4.291, 19.772], [4.079, 3.15, 23.492], [6.847, 0.144, 15.099], [6.567, 6.896, 16.998], [4.042, 4.79, 11.939], [6.344, 4.772, 16.145], [5.974, 8.248, 11.206], [6.333, 1.675, 16.407], [2.37, 6.377, 14.801], [2.632, 0.635, 13.76], [4.511, 0.124, 15.392], [10.371, 1.507, 14.622], [9.112, 4.519, 15.043], [2.202, 7.855, 16.58], [10.328, 8.673, 17.832], [0.589, 0.693, 18.343], [3.145, 8.485, 14.337], [0.557, 2.522, 12.694], [9.222, 6.958, 18.613], [7.633, 0.361, 18.339], [2.531, 5.308, 16.56], [3.92, 5.24, 14.255], [0.573, 5.952, 18.411], [7.807, 3.267, 16.0], [4.342, 4.418, 16.109]]}, "structure_after_r2SCAN": {"cell_angstrom": [10.5, 10.5, 29.0], "elements": "O O O O O Si O Si O O O O Si O Si O Si O Si O O O O Si O Si Si Si O Si O O O Si O Si Si O Si Si O O Si O O Si O Si O O O O O O O Si Si O O O O Si O O O O O O Si O O Si O O O O Hf O Hf Hf Hf Hf O O O O O O O Hf O O O O O O Hf O Hf Hf O O O O O O Hf O O O O Hf O Hf O O O Hf O Hf O O O O Hf O O O O O Hf Hf Hf O O Hf Hf O O Hf O Hf Hf Hf Zr Zr La O O O Zr O O La O O O O O O Zr O O O O Zr Zr", "tags": "11101000101010011001111111101001000111111101001000110011101000000100001011211122222121222121112122121111212211212121222222112212221211111211211211111111111111111111111", "positions_angstrom": [[4.182, 4.504, 9.608], [2.706, 1.278, 16.07], [2.78, 6.429, 12.175], [7.817, 4.798, 7.85], [10.088, 5.17, 12.575], [1.522, 1.25, 6.099], [5.402, 3.393, 7.593], [4.64, 0.647, 6.23], [6.655, 10.122, 13.03], [2.52, 8.545, 5.279], [0.433, 7.252, 11.17], [1.077, 5.396, 6.58], [5.514, 1.84, 8.858], [9.558, 6.74, 7.811], [8.636, 4.002, 6.694], [9.261, 0.949, 8.707], [2.541, 9.422, 13.564], [3.071, 0.876, 5.985], [10.462, 2.067, 8.452], [4.642, 10.345, 11.266], [9.165, 9.786, 15.186], [7.42, 6.73, 9.421], [1.997, 1.075, 11.022], [9.743, 6.189, 11.408], [9.443, 1.182, 11.158], [3.854, 1.152, 14.895], [3.421, 0.562, 10.446], [1.106, 8.886, 5.996], [8.389, 7.0, 11.774], [4.436, 5.568, 5.598], [0.708, 10.421, 5.536], [0.478, 2.732, 9.813], [4.964, 9.688, 5.596], [10.241, 6.297, 6.392], [1.336, 2.779, 5.493], [6.158, 9.724, 11.565], [2.024, 7.541, 11.296], [7.009, 1.985, 9.404], [0.513, 1.858, 11.207], [8.285, 0.943, 10.009], [2.553, 7.716, 9.756], [9.507, 5.307, 10.028], [2.011, 4.146, 6.126], [7.294, 10.267, 10.474], [1.316, 8.785, 7.623], [4.153, 4.334, 8.078], [4.505, 2.587, 14.646], [5.995, 3.208, 6.068], [0.04, 7.7, 5.614], [4.352, 5.691, 7.218], [1.72, 4.59, 14.057], [8.408, 1.75, 14.409], [7.597, 3.036, 5.963], [9.241, 5.176, 5.724], [3.004, 10.205, 9.154], [10.699, 5.111, 14.075], [6.95, 6.814, 11.001], [9.753, 3.099, 7.434], [6.152, 5.532, 11.502], [5.626, 4.54, 5.204], [3.855, 8.33, 7.518], [4.02, 8.399, 5.888], [4.667, 7.1, 5.152], [5.421, 1.825, 5.464], [1.115, 1.322, 7.644], [4.307, 1.904, 9.913], [2.792, 3.655, 7.479], [5.012, 0.698, 7.814], [2.661, 8.774, 8.54], [3.067, 4.83, 5.084], [2.2, 8.999, 12.033], [8.626, 5.834, 8.779], [10.074, 2.15, 16.54], [6.306, 2.638, 19.797], [2.864, 1.725, 23.711], [5.218, 6.712, 15.815], [4.412, 9.203, 19.562], [4.691, 2.591, 17.788], [8.114, 8.122, 23.284], [2.862, 5.536, 22.188], [1.113, 8.124, 23.286], [1.114, 2.872, 23.286], [8.114, 6.649, 21.896], [9.861, 0.102, 20.063], [1.113, 9.374, 21.701], [2.907, 0.092, 19.972], [1.114, 1.401, 21.896], [6.364, 6.977, 23.71], [1.114, 4.124, 21.703], [3.152, 6.442, 18.003], [9.861, 9.416, 23.657], [0.564, 6.686, 14.578], [4.561, -0.038, 17.95], [1.182, 9.44, 14.455], [9.862, 1.725, 23.71], [4.856, 5.196, 17.98], [4.614, 8.122, 23.287], [8.112, 1.4, 21.896], [4.636, 8.62, 16.101], [6.362, 5.536, 22.188], [6.365, 5.175, 20.114], [2.643, 8.079, 19.38], [4.848, 7.855, 18.135], [7.693, 7.693, 18.607], [2.863, 6.976, 23.712], [9.927, 8.075, 19.924], [6.362, 0.287, 22.185], [9.863, 6.975, 23.711], [6.298, 10.232, 19.946], [3.003, 5.317, 20.006], [4.611, 4.122, 21.705], [1.03, 9.301, 19.458], [8.113, 9.373, 21.7], [10.38, 8.314, 15.67], [4.611, 9.372, 21.702], [9.776, 5.358, 20.088], [2.861, 9.417, 23.66], [2.862, 0.287, 22.186], [1.113, 6.65, 21.897], [9.863, 0.288, 22.185], [6.363, 1.726, 23.71], [6.362, 4.168, 23.662], [6.683, 8.76, 16.074], [2.572, 2.925, 19.183], [8.113, 2.872, 23.286], [4.613, 1.4, 21.897], [10.092, 2.942, 19.516], [4.613, 6.649, 21.9], [8.111, 4.123, 21.703], [2.86, 4.167, 23.663], [6.358, 1.306, 18.236], [9.863, 5.536, 22.187], [8.198, 9.269, 19.628], [8.24, 5.278, 18.014], [8.02, 2.668, 18.044], [2.972, 1.304, 18.078], [4.716, 3.965, 19.524], [9.862, 4.166, 23.659], [8.941, 7.049, 16.322], [9.758, 1.4, 18.333], [6.364, 9.418, 23.659], [1.131, 4.282, 19.624], [8.026, 4.061, 19.577], [4.613, 2.872, 23.287], [7.25, 0.015, 14.936], [6.98, 6.693, 16.862], [4.217, 4.542, 11.916], [6.79, 4.592, 15.947], [6.054, 8.15, 11.254], [6.767, 1.506, 16.271], [2.794, 6.277, 14.651], [3.008, 0.504, 13.618], [4.935, -0.01, 15.226], [10.783, 1.276, 14.536], [9.65, 4.333, 15.003], [2.733, 7.681, 16.447], [10.787, 8.455, 17.621], [1.098, 0.45, 18.155], [3.598, 8.365, 14.19], [0.61, 2.466, 12.641], [9.705, 6.711, 18.4], [8.156, 0.114, 18.143], [2.976, 5.126, 16.365], [4.354, 5.144, 14.114], [1.08, 5.746, 18.23], [8.276, 3.109, 15.884], [4.793, 4.26, 15.905]]}, "run_times": ["melt and quench of 2 cells with the learned potential PET-MAD, 64 runs (167 atoms): 2,457 to 5,868 s each on 4 vCPUs (AMD EPYC, Intel Xeon).", "r²SCAN relaxation, 128 runs (167 atoms): 83 to 925 s each on 16 vCPUs (AMD EPYC, Intel Xeon).", "HSE06 single point, 4 runs (167 atoms): 431 to 597 s each on 16 vCPUs (AMD EPYC)."]}